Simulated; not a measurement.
{"formula": "Ba2NiPt3Sn4", "space_group": "P-4m2", "property": "orbital make-up of the electronic states", "method": {"name": "r²SCAN, with Löwdin's projections of the states", "program": "our DFT code", "known_error": "In our tests on 61 crystals, our DFT code and VASP agreed within 0.05 eV on a centre and 1 point on a share nine times in ten, but another choice of orbitals often changes a share by 10 to 60% of itself, and typically moves a centre by 0.1 eV, or by 0.3 for an early metal's d and 0.7 for a metal's p."}, "notes": ["Our DFT code projects the states on free atoms' orbitals, made orthogonal by Löwdin's method, and our own script averages over energy, so counts and shares are approximate.", "A shell's centre is the mean energy of the middle 80% of its filled states, over all its element's atoms, and its marks are the means around their 10% and 90% points. Its count includes its share of the bonds, so a formally empty shell has one too.", "Energies are from the Fermi level, and states are counted down to −12 eV, or −17 for Ba 5p, Sn 5s and Sn 5p. A shell may have gaps between its marks, so its centre is a mean and needn't be a level. Weight in a distant band can pull a mark far out, and the centre too.", "Densities of states are of both spins, and are converged to about 5%, except beside narrow peaks and in dips. Those at the Fermi level are averaged over about 0.1 eV, so beside a steep edge they take in its tail.", "The rest of the states lies in shells that aren't named, such as most elements' outer s, or in no orbital, as between the atoms. Most metals' empty p shells aren't projected on, so their neighbours' counts and shares take in part of that weight.", "The empty d shell of Ba is projected on for the shares, and not for the counts.", "The d shell of Ba is wide enough to take in part of the neighbours' states, so its weight at the Fermi level can be too high.", "These states are calculated without spin–orbit coupling, which would split Ba 5p, Pt 5d and Sn 5p."], "structure": {"cell": {"a": 4.729, "c": 10.661}, "sites": [["Ba", "2g", 0, 0.5, 0.2444], ["Ni", "1a", 0, 0, 0], ["Pt", "1b", 0.5, 0.5, 0], ["Pt", "2g", 0, 0.5, 0.6274], ["Sn", "1c", 0.5, 0.5, 0.5], ["Sn", "1d", 0, 0, 0.5], ["Sn", "2g", 0, 0.5, 0.8852]], "relaxed_in": "r²SCAN", "starting_structure": "a calculated one from the Alexandria database"}, "values": {"filled_shells": {"Ba 5p": {"electrons_per_atom": 6.0, "centre_eV": -13.37, "lower_mark_eV": -13.5, "upper_mark_eV": -12.5}, "Ni 3d": {"electrons_per_atom": 9.0, "centre_eV": -1.42, "lower_mark_eV": -2.2, "upper_mark_eV": -0.6}, "Pt 5d": {"electrons_per_atom": 9.1, "centre_eV": -3.32, "lower_mark_eV": -4.7, "upper_mark_eV": -1.8}, "Sn 5s": {"electrons_per_atom": 1.5, "centre_eV": -7.52, "lower_mark_eV": -9.4, "upper_mark_eV": -2.2}, "Sn 5p": {"electrons_per_atom": 2.9, "centre_eV": -2.99, "lower_mark_eV": -6.3, "upper_mark_eV": -0.4}}, "states_at_the_fermi_level_per_eV_per_atom": 0.53, "mean_states_per_eV_per_atom_in_ranges_from_the_fermi_level": {"−1.5 to 0 eV": 0.77, "−0.3 to 0 eV": 0.59, "0 to 0.3 eV": 0.5, "0 to 1.5 eV": 0.44}, "shares_at_the_fermi_level_percent": {"Sn 5p": 40, "Ba 5d": 19, "Pt 5d": 15, "Ni 3d": 14, "Sn 5s": 3, "the rest": 8}, "states_at_the_fermi_level_per_eV_per_atom_of_its_element": {"Ba 5d": 0.51, "Ni 3d": 0.74, "Pt 5d": 0.26, "Sn 5s": 0.043, "Sn 5p": 0.53}}, "ground_state": {"method": "r²SCAN", "program": "our DFT code", "energy_above_hull_meV_per_atom": 32, "magnetic_order": "none"}, "notes_on_the_results": {"notes": ["Within 1.5 eV of the Fermi level the density of states, per eV and atom and averaged over about 0.1 eV, is highest (1.20) at the lower end of that range. Within 1.5 eV of the Fermi level it is lowest (0.29) at the upper end of that range."]}, "run_times": {"this_property": ["Our DFT code, r²SCAN single point with density of states, 2 runs (10 atoms, 256 k-points, 1,372-point k-mesh for the density of states): 38 to 50 s each on 16 vCPUs (AMD EPYC).", "Of these, the runs added for the analysis of the shells (methods run: r²SCAN) used 10 vCPU-minutes.", "Of these, the runs added for the analysis of the Fermi level (methods run: r²SCAN) used 13 vCPU-minutes.", "A calculation may also rest on runs that weren't added for it."]}}